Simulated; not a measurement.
{"formula": "Fe2NbAl", "space_group": "Fm-3m", "property": "Mössbauer parameters", "of": {"nucleus": "57Fe"}, "method": {"name": "r²SCAN", "program": "dft", "known_error": "In our tests its isomer shifts missed 37 measured ones by 0.07 mm/s on average, and its splittings were typically a quarter off, but far more in FeSi, FeP and FeSe and where d orbitals are nearly degenerate."}, "notes": ["The parameters are for atoms at rest. Velocities are for the γ ray of 14.41 keV.", "The isomer shift is against α-iron, at room temperature, from the density at the nucleus by a straight line that is fitted to the measured shifts of 37 sites.", "The remaining notes are on the crystal's structure and ground state.", "r²SCAN puts the magnetic metals Cr, Fe and Co too low in energy beside many of their compounds, so one that has been made can seem unstable, most of all where that element is among its competing phases.", "In an intermetallic compound, boride, carbide or silicide of a transition metal, the gap in r²SCAN can be too wide as well as too narrow."], "values": {"sites": {"Fe": {"isomer_shift_mm_per_s": 0.02, "quadrupole_splitting_mm_per_s": 0}}}, "structure": {"cell": {"a": 5.875}, "sites": [["Fe", "8c", 0.25, 0.25, 0.25], ["Nb", "4a", 0, 0, 0], ["Al", "4b", 0.5, 0.5, 0.5]], "relaxed_in": "r²SCAN", "starting_structure": "a calculated one from the Open Quantum Materials Database"}, "ground_state": {"method": "r²SCAN", "program": "dft", "energy_above_hull_meV_per_atom": 18, "magnetic_order": "none"}, "notes_on_the_results": {"notes": ["By Löwdin's projections, Fe's d orbitals hold 7.02 electrons. These counts move charge from anions to cations, so they compare only between sites with like neighbours, and to about 0.03 electron."]}, "run_times": {"this_property": ["r²SCAN single point with electric field gradients (4 atoms, 9×9×9 k-mesh): 4 s on 4 vCPUs (AMD EPYC).", "r²SCAN single point (4 atoms, 9×9×9 k-mesh): 3 s on 4 vCPUs (AMD EPYC).", "Together these used 28 vCPU-seconds."]}}